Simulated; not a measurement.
{"formula": "La2Ir7", "space_group": "P6_3/mmc", "property": "Bader charges", "method": {"name": "r²SCAN, with Bader's analysis of the density", "program": "our DFT code", "known_error": "In our tests on over 100 crystals, our DFT code's and VASP's mean charges of an element differed by 0.01 e in the median, and by about 0.3 e at most, in perchlorates, where our DFT code's match a calculation with all the electrons."}, "notes": ["Sites are numbered by element in the order of the structure's list, and are given only where an element's atoms differ by 0.05 e or more.", "A Bader charge is not an oxidation state: in a salt it's usually smaller, and in an alloy it also counts how the atoms share the space.", "Our own script averages the atoms' charges, and gives any maximum of the density on a bond between two like atoms of a non-metal or metalloid to those atoms.", "Electrons between the atoms, as in an electride, count as an atom's unless the density has a maximum there.", "The values leave out spin–orbit coupling."], "structure": {"cell": {"a": 5.37, "c": 26.354}, "sites": [["La", "4f", "1/3", "2/3", 0.0288], ["La", "4f", "1/3", "2/3", 0.1744], ["Ir", "2a", 0, 0, 0], ["Ir", "4e", 0, 0, 0.1684], ["Ir", "4f", "1/3", "2/3", 0.6665], ["Ir", "6h", 0.8321, 0.6642, 0.25], ["Ir", "12k", 0.165, 0.33, 0.5873]], "relaxed_in": "r²SCAN", "starting_structure": "a calculated one from the Materials Project"}, "values": {"mean_charges_e": {"La": 1.6, "Ir": -0.46}, "charges_of_unlike_sites_e": {"La1": 1.54, "La2": 1.66, "Ir1": -0.75, "Ir2": -0.3, "Ir3": -0.36, "Ir4": -0.4, "Ir5": -0.53}, "mean_basin_volumes_Å3": {"La": 19.0, "Ir": 18.1}}, "ground_state": {"method": "r²SCAN", "program": "our DFT code", "energy_above_hull_meV_per_atom": 19, "magnetic_order": "none"}, "run_times": {"this_property": ["Our DFT code, r²SCAN single point with Bader charges (36 atoms, 162 k-points): 1.8 min on 16 vCPUs (Intel Xeon)."]}}